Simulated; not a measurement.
{"formula": "Pd2PtSb", "space_group": "P4/mmm", "property": "relaxed structure and formation energy", "method": {"name": "r²SCAN", "program": "our DFT code", "known_error": "On compounds other than oxides and halides in our tests, it missed measured formation enthalpies by 0.06 eV per atom and volumes by 1.6% on average. Its competing phases and elements may have used any of our builds. Put on one zero, their energies agreed within 0.13 meV per atom in nine of ten, but about one magnetic run in fifty ended in another state."}, "notes": ["A learned potential took the relaxation's first steps, and DFT finished it. No distortion of lower symmetry was looked for, except any that an order of spins or orbitals brings, so the crystal may be unstable against one.", "The values with spin–orbit coupling rest on a further run, with no atom moved. All the others leave it out. In our tests on six compounds, our DFT code and VASP differed by 0.01 eV per atom on average in the coupling's effect on the formation energy.", "The hull is built from a list of measured and predicted phases of these elements, in the same method. Most of those were relaxed by a learned potential and then loosely by DFT, which in a few left the potential's cell as it was.", "In our tests the cohesive energies of 22 transition metals missed by 0.4 eV per atom on average, and a compound carries its elements' errors in proportion.", "The states at the Fermi level are averaged over about 0.1 eV.", "The formation energy is relative to fcc Pd (ferromagnetic in r²SCAN, unlike the real metal; the moments lower that metal by about 10 meV per Pd atom), fcc Pt and rhombohedral Sb.", "Our list of phases has no other structure of this formula, so none was compared."], "structure": {"cell": {"a": 4.018, "c": 4.055}, "sites": [["Pd", "2e", 0, 0.5, 0.5], ["Pt", "1a", 0, 0, 0], ["Sb", "1c", 0.5, 0.5, 0]], "relaxed_in": "r²SCAN", "before_relaxation": {"source": "a calculated one from the Alexandria database", "space_group": "P4/mmm", "cell": {"a": 4.048, "c": 4.096}, "sites": [["Pd", "2e", 0, 0.5, 0.5], ["Pt", "1a", 0, 0, 0], ["Sb", "1c", 0.5, 0.5, 0]]}}, "values": {"formation_energy_eV_per_atom": -0.29, "energy_above_hull_meV_per_atom": 86, "cohesive_energy_eV_per_atom": 4.4, "band_gap_eV": 0.0, "states_at_fermi_level_per_eV_per_atom": 0.79, "unenhanced_sommerfeld_coefficient_mJ_per_K2_per_mol_of_atoms": 1.86, "density_g_per_cm3": 13.44, "volume_Å3_per_atom": 16.36, "magnetic_order": "none", "formation_energy_with_spin_orbit_eV_per_atom": -0.27, "band_gap_with_spin_orbit_eV": 0.0, "states_at_fermi_level_with_spin_orbit_per_eV_per_atom": 0.78, "dimensions_of_bonding": 3, "is_polar": false, "nearest_neighbours_Å": {"Pd–Pd": 2.84, "Pt–Sb": 2.84}, "neighbours": {"Pd": "4 Pd at 2.84 Å, 4 Pt at 2.85 Å and 4 Sb at 2.85 Å [cuboctahedron]", "Pt": "4 Sb at 2.84 Å and 8 Pd at 2.85 Å [cuboctahedron]", "Sb": "4 Pt at 2.84 Å and 8 Pd at 2.85 Å [cuboctahedron]"}, "lowest_mixture_of_other_formulas": [{"formula": "Pd8Sb3", "space_group": "R-3c", "share_of_atoms": 0.688, "formation_energy_eV_per_atom": -0.45, "structure_is_from": "the Materials Project"}, {"formula": "Pt5Sb2", "space_group": "Cmcm", "share_of_atoms": 0.219, "formation_energy_eV_per_atom": -0.302, "structure_is_by_analogy": true}, {"formula": "Pt", "share_of_atoms": 0.094}], "energy_above_that_mixture_meV_per_atom": 86}, "notes_on_the_results": {"notes": ["No lower state came from starting with parallel or opposed spins."]}, "run_times": {"relaxation_and_ground_state": ["The learned potential PET-MAD, first guess at the structure, which DFT may not use (4 atoms): 10 s on 4 vCPUs (Intel Xeon).", "Our DFT code, r²SCAN single point, 9 runs: from 4 s (4 atoms, 432 k-points, light settings) to 13 s (8 atoms, 216 k-points, spin-polarised, light settings) on 4 vCPUs (AMD EPYC), summing to 75 s.", "Our DFT code, r²SCAN relaxation (4 atoms, 588 k-points, 5 steps): 7 s on 4 vCPUs (AMD EPYC).", "Our DFT code, r²SCAN relaxation (4 atoms, 3,136 k-points, 5 steps): 12 s on 16 vCPUs (AMD EPYC).", "Our DFT code, r²SCAN single point with band energies (4 atoms, 640 k-points, bands at 292 k-points): 11 s on 4 vCPUs (AMD EPYC).", "Our DFT code, r²SCAN single point with density of states (4 atoms, 2,000 k-points): 12 s on 4 vCPUs (AMD EPYC).", "Our DFT code, r²SCAN+SOC single point with density of states (4 atoms, 2,000 k-points): 18 s on 16 vCPUs (AMD EPYC).", "Together these used 16 vCPU-minutes."]}}